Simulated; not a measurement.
{"formula": "Se2IBr", "space_group": "C2/c", "property": "orbital make-up of the electronic states", "method": {"name": "r²SCAN+rVV10, with Löwdin's projections of the states", "program": "our DFT code", "known_error": "In our tests on 61 crystals, our DFT code and VASP agreed within 0.05 eV on a centre and 1 point on a share nine times in ten, but another choice of orbitals often changes a share by 10 to 60% of itself, and typically moves a centre by 0.1 eV, or by 0.3 for an early metal's d and 0.7 for a metal's p."}, "notes": ["Our DFT code projects the states on free atoms' orbitals, made orthogonal by Löwdin's method, and our own script averages over energy, so counts and shares are approximate.", "A shell's centre is the mean energy of the middle 80% of its filled states, over all its element's atoms, and its marks are the means around their 10% and 90% points. Its count includes its share of the bonds, so a formally empty shell has one too.", "Energies are from the valence-band top, and states are counted down to −17 eV. A shell may have gaps between its marks, so its centre is a mean and needn't be a level. Weight in a distant band can pull a mark far out, and the centre too.", "The shares of the highest filled and the lowest empty state are means over any states that are degenerate with them. Those within 0.3 eV can differ, since a flatter band nearby can outweigh that state.", "The rest of the states lies in shells that aren't named, such as most elements' outer s, or in no orbital, as between the atoms.", "These states are calculated without spin–orbit coupling, which would split Br 4p, I 5p and Se 4p."], "caution": "The crystal's structure or ground state is in some doubt; see the notes after the results.", "values": {"filled_shells": {"Se 4p": {"electrons_per_atom": 4.0, "centre_eV": -3.46, "lower_mark_eV": null, "upper_mark_eV": -0.6}, "I 5p": {"electrons_per_atom": 5.0, "centre_eV": -2.4, "lower_mark_eV": -5.1, "upper_mark_eV": -1.2}, "Br 4p": {"electrons_per_atom": 5.1, "centre_eV": -2.93, "lower_mark_eV": -5.5, "upper_mark_eV": -1.5}}, "shares_within_0.3_eV_of_the_valence_band_top_percent": {"Se 4p": 73, "I 5p": 14, "Br 4p": 7, "the rest": 5}, "shares_within_0.3_eV_of_the_conduction_band_bottom_percent": {"Se 4p": 43, "Br 4p": 38, "I 5p": 10, "the rest": 9}, "shares_of_the_highest_filled_state_percent": {"Se 4p": 76, "I 5p": 14, "Br 4p": 5, "the rest": 5}, "shares_of_the_lowest_empty_state_percent": {"Br 4p": 38, "Se 4p": 38, "I 5p": 12, "the rest": 11}}, "structure": {"cell": {"a": 8.581, "b": 8.247, "c": 8.186, "beta": 91.49}, "sites": [["Se", "8f", 0.2436, 0.1186, 0.45], ["I", "4e", 0, 0.6329, 0.25], ["Br", "4e", 0, 0.139, 0.25]], "relaxed_in": "r²SCAN+rVV10", "starting_structure": "a calculated one from the Alexandria database"}, "ground_state": {"method": "r²SCAN+rVV10", "program": "our DFT code", "energy_above_hull_meV_per_atom": 84, "magnetic_order": "none"}, "notes_on_the_results": {"notes": ["Part of Se 4p lies far down, among the s bands, which pull its lower mark down to −7.5 eV, so that isn't given as a value.", "The remaining notes are on the crystal's structure and ground state.", "The crystal's relaxation moved far from the starting structure.", "At its size, the gap in r²SCAN+rVV10 is typically 20 to 40% too narrow, by our tests, and can be under half the real one."]}, "run_times": {"this_property": ["Our DFT code, r²SCAN+rVV10 single point with density of states (8 atoms, 100 k-points, 700-point k-mesh for the density of states): 38 s on 16 vCPUs (Intel Xeon)."]}}